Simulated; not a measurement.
{"title": "Selective deposition: a molecule's loss from a full layer of butanal on bare Pt(111), by H₂O [water]", "notation": "A star marks what is bound to the surface. Where an atom or a bond is called the face's, it may be the layer's.", "scope": "Only a few sorts of loss were searched, and “the by-product” is whatever leaves the layer. The co-reactant has to react within the layer. Any that splits elsewhere on the metal and diffuses in is left out. No other isomer of what leaves was searched.", "series": [{"series": "Selective deposition: a molecule's loss from a layer of butanal on each surface, by H₂O [water]", "what_changes": "the surface"}, {"series": "Selective deposition: a molecule's loss from a layer of each inhibitor on bare Pt(111), by H₂O [water]", "what_changes": "the inhibitor"}, {"series": "Selective deposition: a molecule's loss from a layer of butanal on bare Pt(111), by each co-reactant", "what_changes": "the co-reactant"}], "method": {"slab": "The slab was cut from the bulk crystal, with 4 atomic layers. The lowest 2 are held at the bulk's places. Its pattern was then repeated in a wider cell. It carries a layer of C₄H₇O from butanal, held by C–Pt and O–Pt bonds (butanal → C₄H₇O* + ½ H₂), with 9 in the cell, or 5.4 per nm². Learned potentials proposed that packing, and it's full by our own criterion. For each sort of loss up to three molecules were tried, from the half that the potential finds better held (or the nearest pairs, for a disulfide), and the easiest is given. A weaker one may go sooner, and the last ones later. For this record DFT relaxed all but the 50 held atoms of the slab's 208 (Pt₁₀₀C₃₆H₆₃O₉), in a periodic cell of 13.88 by 13.88 Å at 120° (1.67 nm²) that is 30 Å high.", "dft": "Plane-wave PAW DFT, with a cutoff of 570 eV (around which the plane waves fade out), a 2×2 mesh of k-points shifted from Γ by 0.5 and 0.5 of a step, Gaussian smearing of 0.2 eV and a dipole correction. Each gas is one molecule in a box, at the same cutoff. Structures were converged on r²SCAN+rVV10's own forces, to 0.03 eV/Å unless a doubt says otherwise, by our optimiser, in which a learned potential only chooses the next point. Each energy is then a single point with a search for lower electronic states, magnetic ones included. The values in optB88-vdW, rev-vdW-DF2 and RPBE are such single points on r²SCAN+rVV10's structures, and not those methods' own minima or saddles. RPBE has no dispersion term, so can put a state that dispersion binds, as it does a large adsorbed molecule, far too high.", "search_for_poses": "The bound state is the lowest unreacted one that the searches for reactions met, so only places near the reacting sites were tried.", "search_for_reactions": "The sorts of reaction were chosen by rule, from the molecule's groups and the face's sites. Each was searched with the potential PET-MAD (PET-MAD-S 1.6, learned from r²SCAN without spin), with D3(BJ) added, from many docked starts at a few sites of each kind, by climbing from half-made bonds and by driving them. DFT followed the likeliest paths of the likeliest sorts, going by their tops and by how firmly their products are held. A product is its own path's, and a lower one may lie at another site. A saddle has a negative curvature in DFT, and was followed down on both sides. No barrier was searched for between the gas, the bound state and a path's own start. A lower path, or another reaction altogether, may exist.", "warnings": "The optimiser's points go through the program's interface for dynamics, which can warn of a trajectory's energy whenever the search jumps to an unrelated structure. A real change of electronic state at a given structure shows against its single point, and is then listed as a doubt.", "states": "All of these are r²SCAN+rVV10's, unless a key names another method. An atom's number is its place in the cell, and a bonded neighbour is any atom within about 1.3 times the sum of the covalent radii, which at a saddle can be a mere contact. Energies count from the surface before the step, with any arriving gas far away. An imaginary wavenumber is from DFT's curvature along a direction that the optimiser's model gave, so its size is a lower limit. Where a molecule has no bound empty level, its LUMO is a state of its box. The dipole is the whole cell's, and is positive where its positive end is on top. Lists of vibrations hold the other atoms still, and so can give a smaller imaginary one. Positions are those of the molecule and the atoms that hold it, with the vacuum along +z."}, "known_errors": ["This method's transition states missed our check against measurements: r²SCAN+rVV10 put 18 of 19, mostly of small molecules on silicon and metals, lower against the gas than experiments do, and was off by 0.38 eV on average (76% of their mean size, or 3.7 decades in a rate at 250 °C), and rev-vdW-DF2 by 0.30 eV (59%). A second check judged r²SCAN+rVV10's mean errors by pass marks that we fixed beforehand. Its measurements are mostly of small molecules, and its desorptions mostly of weakly bound ones, near 200 K. The 55 free-energy barriers to desorption from metals were 22% off, mostly too high, which passes, but is no better than guessing one value for all (rev-vdW-DF2 was 30% off, mostly too low, and misses). Without Au and Ag r²SCAN+rVV10's error is 32%, which would miss. The 31 on bare oxides and graphite were 18% off, which passes (rev-vdW-DF2 was 29% off, and misses). The 20 prefactors of desorption were 1.5 decades off, mostly too high, which only just passes, but is no better than guessing one value for all. The 16 free-energy barriers to a first reaction on metals were 26% off, mostly too low, which misses (rev-vdW-DF2 was 26% off, mostly too low, and misses). The 14 free-energy barriers to a layer's decomposition on metals were 51% off, mostly too high, which misses, and is no better than guessing one value for all (rev-vdW-DF2 was 50% off, and misses). The worst was four times too high, in a perfect layer that left its fragments no free site, and 3 more layers gave no value. The 10 chances that a precursor reacts at a collision were 4.2 decades off, too high in 8, which misses, and is no better than guessing one value for all (rev-vdW-DF2 was 4.0 decades off, too high in 8, and misses). About half of those references are our estimates from the dose that saturates a face, whereas the calculation is for its best site. The 12 chances that H₂ or CH₄ reacts at a collision with a metal were 1.6 decades off, too high in 12, which passes (rev-vdW-DF2 was 1.0 decades off, too high in 10, and passes). The 43 full layers' densities were 27% off, which misses. On metals the outcome was right for 42 of 43 molecules that react on heating, and 18 of 27 that leave whole, which misses. Another 5 of its slowest cases hadn't ended. No rate was checked for a precursor of Mo, Ru or Hf, on a native oxide, or for any precursor on a layer.", "Outside the rates, energies are electronic ones, extrapolated to no smearing, with no zero-point, thermal or entropy terms and no spin–orbit coupling. They hold for this slab and coverage, and the slab's size wasn't varied for this case.", "The layer is one small, perfect patch, and its neighbours' rearranging adds noise to every energy. A molecule beside a gap, a step or an earlier loss may go much sooner. One that has made further bonds to the face or to its neighbours, which this layer leaves out, may go much later.", "These are calculated steps on ideal slabs, and no forecast of whether or where a film grows, even where the methods agree. A rule that we built on such steps called 22 of 50 published cases of selective deposition rightly (44%), where always saying “no selectivity” gets 25."], "doubts": ["Some of these results are doubtful; see the notes after them."], "binding": {"value": {"quantity": "adsorption energy, which is negative where it binds. With its sign turned it's the barrier to desorption, if none lies in the way of adsorption", "eV": {"r²SCAN+rVV10": -0.31, "optB88-vdW": -0.17, "rev-vdW-DF2": -0.14, "RPBE": 0.61}, "agreement": "The slab's 3 methods with dispersion agree on the sign, and span 0.17 eV, or 55% of r²SCAN+rVV10's value. RPBE, without dispersion, has the opposite sign to r²SCAN+rVV10."}, "held_by": "2 hydrogen bonds between its H and the face's O", "shortest_distances_Å": {"its H to the face's O": 1.91}, "states": {"the surface alone": {"bonded_neighbours_Å": {"O117": "C116 1.21", "O177": "C176 1.24, Pt90 2.28"}, "bader_charges_e": {"O117": -1.18, "O177": -1.13}, "work_function_eV": 4.02, "dipole_e_Å": 1.67}, "the free molecule": {"bonded_neighbours_Å": {"O209": "H210 0.96, H211 0.96", "H210": "O209 0.96", "H211": "O209 0.96"}, "bader_charges_e": {"O209": -1.14, "H210": 0.57, "H211": 0.57}, "homo_lumo_gap_eV": {"r²SCAN+rVV10": 7.22}}, "the bound molecule": {"bonded_neighbours_Å": {"O117": "C116 1.21", "O177": "C176 1.24, Pt90 2.26", "O209": "H211 0.97, H210 0.97", "H210": "O209 0.97", "H211": "O209 0.97"}, "bader_charges_e": {"O117": -1.2, "O177": -1.15, "O209": -1.2, "H210": 0.6, "H211": 0.59, "sum over the atoms from the gas": -0.01}, "work_function_eV": 4.13, "dipole_e_Å": 1.57}}, "vibrations": {"method": "r²SCAN+rVV10, harmonic, with imaginary wavenumbers written as negative", "moving_atoms": "H2O3", "zero_point_energy_less_the_reactants_eV": 0.09, "wavenumbers_per_cm": [3769, 3697, 1629, 1101, 991, 497, 449, 441, 372, 303, 248, 219, 167, 140, 122]}, "positions_Å": "Pt90 -2.58 6.36 12.75; C116 1.22 8.62 15.04; O117 1.47 7.58 15.60; C176 -3.87 4.82 14.73; O177 -3.06 5.75 14.87; O209 -1.01 6.42 16.76; H210 -1.64 6.27 16.04; H211 -0.21 6.74 16.32"}, "reactions": [{"sort": "the group's replacement by the co-reactant", "equation": "C₄H₇O* + H₂O → butanal + OH*", "reacting_bonds": {"where_the_path's_search_began": "at a Pt atom bonded to one C and nine Pt, for the second molecule that was tried", "bonds_to_form": ["H210–C104"], "bonds_to_break": ["O209–H210"], "pairs_that_the_search_drew_together": ["O209–Pt99"], "bonds_free_to_break_or_stay": ["C104–Pt99", "O105–Pt82"]}, "outcome": "Two saddles were found on the path.", "doubts": ["Some of these results are doubtful; see the notes after them."], "values": [{"quantity": "barrier, from the bound molecule to the highest saddle", "eV": {"r²SCAN+rVV10": 1.83, "optB88-vdW": 1.78, "rev-vdW-DF2": 1.76, "RPBE": 1.87}, "agreement": "The slab's 3 methods with dispersion span 0.07 eV, or 4% of r²SCAN+rVV10's value."}, {"quantity": "energy of the highest saddle, from the reactants apart", "eV": {"r²SCAN+rVV10": 1.52, "optB88-vdW": 1.61, "rev-vdW-DF2": 1.62, "RPBE": 2.47}, "agreement": "The slab's 3 methods with dispersion agree on the sign, and span 0.10 eV, or 7% of r²SCAN+rVV10's value. RPBE, without dispersion, has the same sign as r²SCAN+rVV10."}, {"quantity": "reaction energy with all the products on the surface, from the reactants apart"}, {"quantity": "reaction energy with the by-product in the gas, from the reactants apart", "eV": {"r²SCAN+rVV10": 2.15, "optB88-vdW": 2.13, "rev-vdW-DF2": 1.99, "RPBE": 0.85}, "agreement": "The slab's 3 methods with dispersion agree on the sign, and span 0.16 eV, or 7% of r²SCAN+rVV10's value. RPBE, without dispersion, has the same sign as r²SCAN+rVV10."}, {"quantity": "desorption energy of the by-product, which includes the surface's relaxation afterwards, with no barrier searched for", "eV": {"r²SCAN+rVV10": 0.96, "optB88-vdW": 1.05, "rev-vdW-DF2": 0.8, "RPBE": -0.76}, "agreement": "The slab's 3 methods with dispersion agree on the sign, and span 0.25 eV, or 26% of r²SCAN+rVV10's value. RPBE, without dispersion, has the opposite sign to r²SCAN+rVV10."}], "states": [{"state": "the path's start", "is": "a minimum", "energy_eV": 0.15, "lengths_Å": {"H210–C104": 2.68, "O209–H210": 0.96, "O209–Pt99": 3.43, "C104–Pt99": 1.95, "O105–Pt82": 2.44}, "other_bonds_since_the_reactants": "Pt98–O209 formed"}, {"state": "saddle 1", "is": "a saddle", "energy_eV": 1.19, "lengths_Å": {"H210–C104": 2.17, "O209–H210": 1.53, "O209–Pt99": 3.19, "C104–Pt99": 2.0, "O105–Pt82": 2.61}, "angles_deg": {"O209–H210–C104": 128, "Pt99–C104–H210": 47}, "imaginary_wavenumber_per_cm": 386, "bonded_neighbours_Å": {"Pt82": "9 Pt at 2.70 to 2.87", "Pt99": "H210 1.68, C104 2.00, 9 Pt at 2.77 to 2.99", "C104": "O105 1.22, C103 1.50, Pt99 2.00", "O105": "C104 1.22", "O209": "H211 0.97, Pt98 2.06", "H210": "Pt99 1.68"}, "bader_charges_e": {"Pt82": 0.03, "Pt99": 0.0, "C104": 0.92, "O105": -1.17, "O209": -1.04, "H210": 0.24}, "work_function_eV": 4.03, "dipole_e_Å": 1.67, "other_bonds_since_the_reactants": "Pt98–O209 formed"}, {"state": "intermediate 1", "is": "a minimum", "energy_eV": 0.71, "lengths_Å": {"H210–C104": 2.66, "O209–H210": 2.28, "O209–Pt99": 3.51, "C104–Pt99": 1.97, "O105–Pt82": 2.46}, "other_bonds_since_the_reactants": "Pt96–H210, Pt98–O209, Pt98–H210 and Pt99–H210 formed"}, {"state": "saddle 2", "is": "a saddle", "energy_eV": 1.52, "lengths_Å": {"H210–C104": 1.32, "O209–H210": 2.12, "O209–Pt99": 3.35, "C104–Pt99": 2.23, "O105–Pt82": 2.87}, "angles_deg": {"O209–H210–C104": 139, "Pt99–C104–H210": 48}, "imaginary_wavenumber_per_cm": 202, "bonded_neighbours_Å": {"Pt82": "9 Pt at 2.69 to 2.85", "Pt99": "H210 1.67, C104 2.23, 9 Pt at 2.75 to 2.90", "C104": "O105 1.21, H210 1.32, C103 1.50, Pt99 2.23", "O105": "C104 1.21", "O209": "H211 0.97, Pt98 2.00", "H210": "C104 1.32, Pt99 1.67"}, "bader_charges_e": {"Pt82": -0.01, "Pt99": 0.03, "C104": 0.93, "O105": -1.16, "O209": -1.04, "H210": 0.09}, "work_function_eV": 4.08, "dipole_e_Å": 1.62, "other_bonds_since_the_reactants": "Pt98–O209 formed"}, {"state": "the path's end", "is": "a minimum", "energy_eV": 1.19, "lengths_Å": {"H210–C104": 1.14, "O209–H210": 2.93, "O209–Pt99": 3.42, "C104–Pt99": 3.19, "O105–Pt82": 3.69}, "bonded_neighbours_Å": {"Pt82": "9 Pt at 2.72 to 2.80", "Pt99": "9 Pt at 2.72 to 2.84", "C104": "H210 1.14, O105 1.20, C103 1.49", "O105": "C104 1.20", "O209": "H211 0.97, Pt98 1.99", "H210": "C104 1.14"}, "bader_charges_e": {"Pt82": -0.06, "Pt99": -0.06, "C104": 1.03, "O105": -1.19, "O209": -1.02, "H210": 0.04}, "work_function_eV": 4.14, "dipole_e_Å": 1.56, "other_bonds_since_the_reactants": "Pt98–O209 formed"}, {"state": "the surface after the step", "is": "a minimum", "lengths_Å": {"O209–Pt99": 3.41}, "bonded_neighbours_Å": {"Pt82": "9 Pt at 2.72 to 2.80", "Pt99": "9 Pt at 2.71 to 2.83", "O209": "H211 0.97, Pt98 1.98"}, "bader_charges_e": {"Pt82": -0.08, "Pt99": -0.05, "O209": -1.01}, "work_function_eV": 4.14, "dipole_e_Å": 1.57, "other_bonds_since_the_reactants": "Pt98–O209 formed"}, {"state": "the leaving gas", "is": "a molecule of C₄H₈O", "lengths_Å": {"H210–C104": 1.11}, "bonded_neighbours_Å": {"C104": "H210 1.11, O105 1.20, C103 1.50", "O105": "C104 1.20", "H210": "C104 1.11"}, "bader_charges_e": {"C104": 1.07, "O105": -1.17, "H210": 0.0}, "homo_lumo_gap_eV": {"r²SCAN+rVV10": 4.53}}], "vibrations_at_its_top": {"method": "r²SCAN+rVV10, harmonic, with imaginary wavenumbers written as negative", "moving_atoms": "C4H11O3Pt", "zero_point_energy_less_the_reactants_eV": -0.0, "wavenumbers_per_cm": [3529, 3107, 3087, 3069, 3027, 3018, 3012, 2988, 2958, 2925, 1779, 1616, 1493, 1489, 1471, 1403, 1394, 1369, 1317, 1292, 1227, 1207, 1171, 1142, 1117, 1101, 1079, 1072, 1063, 1061, 960, 955, 899, 824, 774, 703, 675, 621, 519, 414, 355, 295, 285, 283, 263, 241, 210, 172, 158, 150, 137, 108, 96, 91, 77, 68, -238]}, "positions_Å": {"saddle 2": "Pt82 -2.66 11.27 12.73; Pt98 -6.84 8.80 12.80; Pt99 -5.42 11.29 12.93; C101 -6.25 12.92 18.45; C102 -5.26 12.47 17.39; C103 -5.92 12.17 16.05; C104 -4.96 11.52 15.10; O105 -3.79 11.31 15.37; H106 -6.81 13.80 18.12; H107 -5.73 13.18 19.38; H108 -6.97 12.13 18.69; H109 -4.50 13.23 17.23; H110 -4.74 11.57 17.73; H111 -6.32 13.07 15.56; H112 -6.78 11.49 16.13; O209 -6.84 8.90 14.79; H210 -5.60 10.58 14.43; H211 -6.71 7.98 15.08", "the surface after the step": "Pt82 -2.70 11.25 12.73; Pt98 -6.81 8.83 12.80; Pt99 -5.44 11.26 12.76; O209 -6.84 8.90 14.78; H211 -6.72 7.97 15.05"}, "notes_on_the_results": {"doubts": ["The path's start lies 0.46 eV above the adsorbed complex. No path up to it was converged, so a higher saddle may lie there."]}}], "notes_on_the_results": {"doubts": ["The layer is crowded, in that its weakest molecule gains 0.7 eV less than a lone one in r²SCAN+rVV10. Any one molecule's loss can relieve that, so a fast loss may only thin the layer."]}, "run_times": ["r²SCAN+rVV10 relaxation, with the learned potential PET-MAD choosing the steps, 5 runs (198 to 211 atoms): 319 to 823 s each on 16 vCPUs (AMD EPYC, Intel Xeon).", "a run of the DFT code that needed more memory, 9 runs (208 to 211 atoms): 975 to 2,027 s each on 16 vCPUs (AMD EPYC, Intel Xeon).", "r²SCAN+rVV10 single point, with a search for lower electronic states, 9 runs (208 to 211 atoms): 1,125 to 1,798 s each on 32 vCPUs (AMD EPYC, Intel Xeon).", "r²SCAN+rVV10 relaxation of a molecule in the DFT code, with the learned potential PET-MAD choosing the steps, 2 runs (3 to 13 atoms): 14 to 35 s each on 8 vCPUs (AMD EPYC).", "r²SCAN+rVV10 single point of a molecule in the DFT code, with a search for lower electronic states, 2 runs (3 to 13 atoms): 15 to 51 s each on 8 vCPUs (AMD EPYC, Intel Xeon).", "search for the step's paths with the learned potential PET-MAD and D3(BJ) (211 atoms): 6,180 s on 32 vCPUs (AMD EPYC).", "r²SCAN+rVV10 search for saddles and their ends in the DFT code, with the learned potential PET-MAD choosing the steps (211 atoms): 6,219 s on 16 vCPUs (AMD EPYC).", "r²SCAN+rVV10 single point, with a search for lower electronic states (198 atoms): 2,673 s on 16 vCPUs (AMD EPYC).", "anneals by molecular dynamics, and relaxations with a learned potential, and not DFT (198 atoms): 63 s on one shared H100.", "rev-vdW-DF2 single point of a molecule in the DFT code, with a search for lower electronic states, 2 runs (3 to 13 atoms): 12 to 20 s each on 8 vCPUs (AMD EPYC).", "optB88-vdW single point of a molecule in the DFT code, with a search for lower electronic states, 2 runs (3 to 13 atoms): 11 to 20 s each on 8 vCPUs (AMD EPYC).", "RPBE single point of a molecule in the DFT code, with a search for lower electronic states, 2 runs (3 to 13 atoms): 7 to 11 s each on 8 vCPUs (AMD EPYC).", "rev-vdW-DF2 single point, with a search for lower electronic states (208 atoms): 1,018 s on 16 vCPUs (AMD EPYC).", "optB88-vdW single point, with a search for lower electronic states (208 atoms): 1,070 s on 16 vCPUs (AMD EPYC).", "RPBE single point, with a search for lower electronic states (208 atoms): 1,034 s on 16 vCPUs (AMD EPYC).", "rev-vdW-DF2 single points on 5 structures in the DFT code, with a search for lower electronic states (211 atoms): 5,976 s on 16 vCPUs (AMD EPYC).", "optB88-vdW single points on 5 structures in the DFT code, with a search for lower electronic states (211 atoms): 5,436 s on 16 vCPUs (AMD EPYC).", "RPBE single points on 5 structures in the DFT code, with a search for lower electronic states (211 atoms): 5,479 s on 16 vCPUs (AMD EPYC).", "r²SCAN+rVV10 force constants by finite differences in the DFT code, 12 runs (198 to 211 atoms): 2,295 to 11,959 s each on 16 vCPUs (AMD EPYC, Intel Xeon).", "r²SCAN+rVV10 force constants by finite differences in the DFT code, 2 runs (3 to 13 atoms): 36 to 338 s each on 8 vCPUs (AMD EPYC)."]}